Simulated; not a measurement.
{"material": "CdS₀.₄₃₇₅Te₀.₅₆₂₅/InAs₀.₂₅Sb₀.₇₅ on In₀.₅Ga₀.₅Sb(110)", "family": "junctions between semiconductors of different families", "design": {"substrate": "In0.5Ga0.5Sb", "face": "110", "first": "CdS0.4375Te0.5625", "second": "InAs0.25Sb0.75"}, "junction": "CdS₀.₄₃₇₅Te₀.₅₆₂₅/InAs₀.₂₅Sb₀.₇₅ on In₀.₅Ga₀.₅Sb(110)", "substrate": "In0.5Ga0.5Sb", "face": "110", "method": "VASP. Each layer is strained to the substrate's lattice and relaxed in r²SCAN+rVV10. Its band edges are HSE06's, plus the shift that spin–orbit coupling gives the valence edge in r²SCAN. A superlattice of the two, relaxed in r²SCAN, lines them up. An alloy's conduction edge is the centre of its lowest unfolded valley. Its valence edge comes from the centre of its cell's three top levels, split again by the standard three-band formula, with its parents' calculated splitting under this strain and the cell's own strength of spin–orbit coupling.", "check_against_measurements": {"summary": "Against 14 measured junctions between families, the barrier for holes missed by 0.38 eV on average and by up to 0.75. Ten have germanium or its tin alloy as one side, six of them from one laboratory, and all ten steps came out too large in size. Only two join a III–V to a II–VI, and both came out about 0.2 eV too small. The other two, with silicon and copper chloride, came out 0.6 eV too small, and silicon-rich layers were left out of these rules after that was seen. Ten were measured on (001), where the offset depends on the interface's make-up, and all were calculated on (110). Barriers for electrons missed by 0.34 on average, their changes were no better than predicting none, and the gaps weren't scored.", "properties": {"barrier for holes": {"bar": "missed, with values 0.38 eV off on average against a bar of 0.34, though its error in a change is 0.17 where predicting no change has 0.49", "least_change_taken_as_resolved": "0.65 eV"}}, "failed": {"barrier for electrons": "an error in a change of 0.34 eV, against a bar of 0.17 and 0.33 for predicting no change"}}, "limits": "The atoms are at rest and the interfaces abrupt. Each layer is taken as coherent and uniform, whether or not it could be grown so. This method's gaps are mostly too small, by up to about 0.3 eV in cubic III–V compounds, 0.5 in cubic II–VI ones and 0.9 in ZnO, so it can close a narrow gap that is really open. Real interfaces between families mix and dope each other, which is left out. Against the centre of the top levels in cells of 256 atoms, in r²SCAN without spin–orbit coupling, an alloy's valence edge was mostly within 0.04 eV, but up to 0.12 too low in alloys of very unlike anions, whose highest, partly localised level lay up to 0.18 above it. The small cell also mixes the valleys, so the conduction edge can lie 0.3 eV above the cell's lowest level, and is then uncertain by about 0.1. A layer has next to no gap, so its conduction edge is in doubt.", "definition": "A barrier is the step in energy that a carrier meets in passing from the first layer into the second, as the mean of the superlattice's two interfaces. For electrons it is the second layer's conduction edge less the first's, and for holes the first layer's valence edge less the second's.", "barriers_eV": {"HSE06": {"electrons": -0.153, "holes": -0.959}, "HSE06 with spin–orbit coupling": {"electrons": -0.153, "holes": -0.975}}, "alignment_as_calculated": "of no ordinary type, since a layer has next to no gap", "first_layer": {"material": "CdS0.4375Te0.5625", "cell": "one special quasirandom structure of 32 atoms", "unstrained_a_by_Vegards_law_A": 6.237, "mean_strain_in_plane_percent": 1.3, "strain_along_growth_axis_percent": -1.37, "mean_tensile_stress_in_plane_GPa": 1.2, "mean_bond_lengths_A": {"Cd–S": 2.585, "Cd–Te": 2.823}, "band_gap_eV": {"HSE06": 1.322, "HSE06 with spin–orbit coupling": 1.172}, "HSE06_valleys_above_conduction_edge_eV": {"Γ": [0.0], "L": [1.41, 1.41, 1.55, 1.56], "X": [2.09, 2.09, 1.99], "Δ": [2.18, 2.18, 2.11]}, "splitting_of_top_two_valence_bands_from_its_parents_under_this_strain_eV": 0.083, "small_cells_own_highest_level_above_the_valence_edge_eV": 0.066, "structure_before_relaxing": {"cell_A": [[8.935, 0.0, 0.0], [0.0, 12.636, 0.0], [0.0, 0.0, 8.752]], "symbols": ["Cd", "S", "Cd", "S", "Cd", "Te", "Cd", "Te", "Cd", "S", "Cd", "S", "Cd", "Te", "Cd", "S", "Cd", "Te", "Cd", "Te", "Cd", "Te", "Cd", "Te", "Cd", "S", "Cd", "S", "Cd", "Te", "Cd", "Te"], "positions_A": [[0.0, 0.0, 1.094], [0.0, 1.58, 3.282], [2.234, 3.159, 3.282], [2.234, 4.738, 1.094], [0.0, 0.0, 5.47], [0.0, 1.58, 7.658], [2.234, 3.159, 7.658], [2.234, 4.738, 5.47], [0.0, 6.318, 1.094], [0.0, 7.898, 3.282], [2.234, 9.477, 3.282], [2.234, 11.056, 1.094], [0.0, 6.318, 5.47], [0.0, 7.898, 7.658], [2.234, 9.477, 7.658], [2.234, 11.056, 5.47], [4.468, 0.0, 1.094], [4.468, 1.58, 3.282], [6.701, 3.159, 3.282], [6.701, 4.738, 1.094], [4.468, 0.0, 5.47], [4.468, 1.58, 7.658], [6.701, 3.159, 7.658], [6.701, 4.738, 5.47], [4.468, 6.318, 1.094], [4.468, 7.898, 3.282], [6.701, 9.477, 3.282], [6.701, 11.056, 1.094], [4.468, 6.318, 5.47], [4.468, 7.898, 7.658], [6.701, 9.477, 7.658], [6.701, 11.056, 5.47]]}, "structure_after_relaxing": {"cell_A": [[8.935, 0.0, 0.0], [0.0, 12.636, 0.0], [0.0, 0.0, 8.7]], "symbols": ["Cd", "S", "Cd", "S", "Cd", "Te", "Cd", "Te", "Cd", "S", "Cd", "S", "Cd", "Te", "Cd", "S", "Cd", "Te", "Cd", "Te", "Cd", "Te", "Cd", "Te", "Cd", "S", "Cd", "S", "Cd", "Te", "Cd", "Te"], "positions_A": [[0.008, -0.205, 1.229], [0.07, 1.479, 3.195], [2.079, 3.097, 3.117], [2.21, 4.8, 1.187], [0.17, -0.028, 5.275], [0.061, 1.496, 7.658], [2.229, 3.319, 7.792], [2.212, 4.797, 5.375], [0.159, 6.345, 1.242], [0.049, 8.026, 3.19], [2.231, 9.459, 3.237], [2.208, 11.028, 1.172], [0.002, 6.538, 5.269], [0.055, 7.997, 7.666], [2.213, 9.779, 7.614], [2.189, 11.001, 5.34], [4.474, -0.337, 1.132], [4.426, 1.533, 3.211], [6.884, 2.918, 3.253], [6.716, 4.805, 1.162], [4.285, -0.171, 5.41], [4.403, 1.493, 7.671], [6.698, 3.127, 7.607], [6.721, 4.803, 5.352], [4.299, 6.316, 1.254], [4.415, 8.022, 3.19], [6.699, 9.296, 3.121], [6.735, 11.029, 1.203], [4.462, 6.501, 5.255], [4.411, 8.0, 7.662], [6.715, 9.607, 7.789], [6.73, 11.033, 5.361]]}}, "second_layer": {"material": "InAs0.25Sb0.75", "cell": "one special quasirandom structure of 32 atoms", "unstrained_a_by_Vegards_law_A": 6.417, "mean_strain_in_plane_percent": -1.54, "strain_along_growth_axis_percent": 1.16, "mean_tensile_stress_in_plane_GPa": -1.5, "mean_bond_lengths_A": {"In–As": 2.658, "In–Sb": 2.798}, "band_gap_eV": {"HSE06": 0.209, "HSE06 with spin–orbit coupling": 0.044}, "HSE06_valleys_above_conduction_edge_eV": {"Γ": [0.0], "L": [0.98, 0.97, 0.71, 0.74], "X": [1.56, 1.57, 1.31], "Δ": [1.53, 1.53, 1.33]}, "splitting_of_top_two_valence_bands_from_its_parents_under_this_strain_eV": 0.109, "small_cells_own_highest_level_above_the_valence_edge_eV": 0.02, "structure_before_relaxing": {"cell_A": [[8.935, 0.0, 0.0], [0.0, 12.636, 0.0], [0.0, 0.0, 9.16]], "symbols": ["In", "As", "In", "As", "In", "Sb", "In", "Sb", "In", "Sb", "In", "As", "In", "Sb", "In", "As", "In", "Sb", "In", "Sb", "In", "Sb", "In", "Sb", "In", "Sb", "In", "Sb", "In", "Sb", "In", "Sb"], "positions_A": [[0.0, 0.0, 1.145], [0.0, 1.58, 3.435], [2.234, 3.159, 3.435], [2.234, 4.738, 1.145], [0.0, 0.0, 5.725], [0.0, 1.58, 8.015], [2.234, 3.159, 8.015], [2.234, 4.738, 5.725], [0.0, 6.318, 1.145], [0.0, 7.898, 3.435], [2.234, 9.477, 3.435], [2.234, 11.056, 1.145], [0.0, 6.318, 5.725], [0.0, 7.898, 8.015], [2.234, 9.477, 8.015], [2.234, 11.056, 5.725], [4.468, 0.0, 1.145], [4.468, 1.58, 3.435], [6.701, 3.159, 3.435], [6.701, 4.738, 1.145], [4.468, 0.0, 5.725], [4.468, 1.58, 8.015], [6.701, 3.159, 8.015], [6.701, 4.738, 5.725], [4.468, 6.318, 1.145], [4.468, 7.898, 3.435], [6.701, 9.477, 3.435], [6.701, 11.056, 1.145], [4.468, 6.318, 5.725], [4.468, 7.898, 8.015], [6.701, 9.477, 8.015], [6.701, 11.056, 5.725]]}, "structure_after_relaxing": {"cell_A": [[8.935, 0.0, 0.0], [0.0, 12.636, 0.0], [0.0, 0.0, 9.18]], "symbols": ["In", "As", "In", "As", "In", "Sb", "In", "Sb", "In", "Sb", "In", "As", "In", "Sb", "In", "As", "In", "Sb", "In", "Sb", "In", "Sb", "In", "Sb", "In", "Sb", "In", "Sb", "In", "Sb", "In", "Sb"], "positions_A": [[0.1, 0.017, 1.24], [0.062, 1.538, 3.424], [2.15, 3.167, 3.349], [2.217, 4.7, 1.171], [0.113, 0.042, 5.64], [0.052, 1.527, 8.045], [2.226, 3.256, 8.134], [2.219, 4.686, 5.722], [0.104, 6.275, 1.148], [0.055, 7.91, 3.423], [2.232, 9.655, 3.444], [2.21, 11.061, 1.163], [0.018, 6.362, 5.74], [0.053, 7.912, 8.054], [2.217, 9.676, 8.031], [2.211, 11.068, 5.721], [4.364, -0.067, 1.152], [4.429, 1.546, 3.426], [6.808, 3.036, 3.435], [6.715, 4.698, 1.166], [4.352, -0.038, 5.732], [4.414, 1.538, 8.048], [6.707, 3.119, 8.034], [6.718, 4.693, 5.716], [4.36, 6.252, 1.162], [4.408, 7.907, 3.424], [6.698, 9.467, 3.43], [6.719, 11.078, 1.163], [4.451, 6.335, 5.727], [4.411, 7.912, 8.053], [6.711, 9.496, 8.044], [6.718, 11.08, 5.72]]}}, "superlattice_before_relaxing": {"cell_A": [[8.935, 0.0, 0.0], [0.0, 12.636, 0.0], [0.0, 0.0, 35.759]], "symbols": ["Cd", "S", "Cd", "S", "Cd", "Te", "Cd", "Te", "Cd", "S", "Cd", "S", "Cd", "Te", "Cd", "S", "Cd", "Te", "Cd", "Te", "Cd", "Te", "Cd", "Te", "Cd", "S", "Cd", "S", "Cd", "Te", "Cd", "Te", "Cd", "S", "Cd", "S", "Cd", "Te", "Cd", "Te", "Cd", "S", "Cd", "S", "Cd", "Te", "Cd", "S", "Cd", "Te", "Cd", "Te", "Cd", "Te", "Cd", "Te", "Cd", "S", "Cd", "S", "Cd", "Te", "Cd", "Te", "In", "As", "In", "As", "In", "Sb", "In", "Sb", "In", "Sb", "In", "As", "In", "Sb", "In", "As", "In", "Sb", "In", "Sb", "In", "Sb", "In", "Sb", "In", "Sb", "In", "Sb", "In", "Sb", "In", "Sb", "In", "As", "In", "As", "In", "Sb", "In", "Sb", "In", "Sb", "In", "As", "In", "Sb", "In", "As", "In", "Sb", "In", "Sb", "In", "Sb", "In", "Sb", "In", "Sb", "In", "Sb", "In", "Sb", "In", "Sb"], "positions_A": [[0.008, 12.431, 1.229], [0.07, 1.479, 3.195], [2.079, 3.097, 3.117], [2.21, 4.8, 1.187], [0.17, 12.608, 5.275], [0.061, 1.496, 7.658], [2.229, 3.319, 7.792], [2.212, 4.797, 5.375], [0.159, 6.345, 1.242], [0.049, 8.026, 3.19], [2.231, 9.459, 3.237], [2.208, 11.028, 1.172], [0.002, 6.538, 5.269], [0.055, 7.997, 7.666], [2.213, 9.779, 7.614], [2.189, 11.001, 5.34], [4.474, 12.299, 1.132], [4.426, 1.533, 3.211], [6.884, 2.918, 3.253], [6.716, 4.805, 1.162], [4.285, 12.465, 5.41], [4.403, 1.493, 7.671], [6.698, 3.127, 7.607], [6.721, 4.803, 5.352], [4.299, 6.316, 1.254], [4.415, 8.022, 3.19], [6.699, 9.296, 3.121], [6.735, 11.029, 1.203], [4.462, 6.501, 5.255], [4.411, 8.0, 7.662], [6.715, 9.607, 7.789], [6.73, 11.033, 5.361], [0.008, 12.431, 9.929], [0.07, 1.479, 11.895], [2.079, 3.097, 11.816], [2.21, 4.8, 9.886], [0.17, 12.608, 13.975], [0.061, 1.496, 16.357], [2.229, 3.319, 16.491], [2.212, 4.797, 14.074], [0.159, 6.345, 9.942], [0.049, 8.026, 11.89], [2.231, 9.459, 11.937], [2.208, 11.028, 9.872], [0.002, 6.538, 13.969], [0.055, 7.997, 16.366], [2.213, 9.779, 16.313], [2.189, 11.001, 14.039], [4.474, 12.299, 9.832], [4.426, 1.533, 11.911], [6.884, 2.918, 11.952], [6.716, 4.805, 9.862], [4.285, 12.465, 14.109], [4.403, 1.493, 16.371], [6.698, 3.127, 16.307], [6.721, 4.803, 14.052], [4.299, 6.316, 9.953], [4.415, 8.022, 11.889], [6.699, 9.296, 11.821], [6.735, 11.029, 9.903], [4.462, 6.501, 13.955], [4.411, 8.0, 16.362], [6.715, 9.607, 16.489], [6.73, 11.033, 14.061], [0.1, 0.017, 18.639], [0.062, 1.538, 20.823], [2.15, 3.167, 20.748], [2.217, 4.7, 18.57], [0.113, 0.042, 23.039], [0.052, 1.527, 25.444], [2.226, 3.256, 25.533], [2.219, 4.686, 23.121], [0.104, 6.275, 18.547], [0.055, 7.91, 20.822], [2.232, 9.655, 20.843], [2.21, 11.061, 18.562], [0.018, 6.362, 23.139], [0.053, 7.912, 25.453], [2.217, 9.676, 25.43], [2.211, 11.068, 23.12], [4.364, 12.569, 18.551], [4.429, 1.546, 20.825], [6.808, 3.036, 20.834], [6.715, 4.698, 18.565], [4.352, 12.598, 23.131], [4.414, 1.538, 25.447], [6.707, 3.119, 25.433], [6.718, 4.693, 23.115], [4.36, 6.252, 18.561], [4.408, 7.907, 20.823], [6.698, 9.467, 20.829], [6.719, 11.078, 18.562], [4.451, 6.335, 23.126], [4.411, 7.912, 25.452], [6.711, 9.496, 25.443], [6.718, 11.08, 23.119], [0.1, 0.017, 27.819], [0.062, 1.538, 30.003], [2.15, 3.167, 29.928], [2.217, 4.7, 27.75], [0.113, 0.042, 32.219], [0.052, 1.527, 34.624], [2.226, 3.256, 34.713], [2.219, 4.686, 32.301], [0.104, 6.275, 27.727], [0.055, 7.91, 30.002], [2.232, 9.655, 30.023], [2.21, 11.061, 27.742], [0.018, 6.362, 32.319], [0.053, 7.912, 34.633], [2.217, 9.676, 34.61], [2.211, 11.068, 32.3], [4.364, 12.569, 27.731], [4.429, 1.546, 30.005], [6.808, 3.036, 30.014], [6.715, 4.698, 27.745], [4.352, 12.598, 32.311], [4.414, 1.538, 34.627], [6.707, 3.119, 34.613], [6.718, 4.693, 32.295], [4.36, 6.252, 27.741], [4.408, 7.907, 30.003], [6.698, 9.467, 30.009], [6.719, 11.078, 27.742], [4.451, 6.335, 32.306], [4.411, 7.912, 34.632], [6.711, 9.496, 34.623], [6.718, 11.08, 32.299]]}, "superlattice_after_relaxing": {"cell_A": [[8.935, 0.0, 0.0], [0.0, 12.636, 0.0], [0.0, 0.0, 35.759]], "symbols": ["Cd", "S", "Cd", "S", "Cd", "Te", "Cd", "Te", "Cd", "S", "Cd", "S", "Cd", "Te", "Cd", "S", "Cd", "Te", "Cd", "Te", "Cd", "Te", "Cd", "Te", "Cd", "S", "Cd", "S", "Cd", "Te", "Cd", "Te", "Cd", "S", "Cd", "S", "Cd", "Te", "Cd", "Te", "Cd", "S", "Cd", "S", "Cd", "Te", "Cd", "S", "Cd", "Te", "Cd", "Te", "Cd", "Te", "Cd", "Te", "Cd", "S", "Cd", "S", "Cd", "Te", "Cd", "Te", "In", "As", "In", "As", "In", "Sb", "In", "Sb", "In", "Sb", "In", "As", "In", "Sb", "In", "As", "In", "Sb", "In", "Sb", "In", "Sb", "In", "Sb", "In", "Sb", "In", "Sb", "In", "Sb", "In", "Sb", "In", "As", "In", "As", "In", "Sb", "In", "Sb", "In", "Sb", "In", "As", "In", "Sb", "In", "As", "In", "Sb", "In", "Sb", "In", "Sb", "In", "Sb", "In", "Sb", "In", "Sb", "In", "Sb", "In", "Sb"], "positions_A": [[0.001, 12.364, 1.1], [0.071, 1.36, 3.134], [2.081, 2.978, 3.051], [2.209, 4.693, 1.106], [0.172, 12.51, 5.229], [0.057, 1.401, 7.609], [2.228, 3.221, 7.721], [2.213, 4.69, 5.296], [0.173, 6.305, 1.158], [0.053, 7.925, 3.161], [2.232, 9.364, 3.174], [2.212, 10.915, 1.058], [0.004, 6.432, 5.234], [0.056, 7.901, 7.62], [2.217, 9.681, 7.561], [2.193, 10.906, 5.278], [4.482, 12.229, 0.99], [4.425, 1.407, 3.137], [6.884, 2.795, 3.194], [6.715, 4.732, 1.118], [4.286, 12.373, 5.361], [4.401, 1.396, 7.626], [6.694, 3.032, 7.55], [6.721, 4.697, 5.28], [4.283, 6.283, 1.164], [4.412, 7.923, 3.161], [6.699, 9.188, 3.06], [6.734, 10.901, 1.1], [4.46, 6.397, 5.218], [4.412, 7.9, 7.616], [6.714, 9.512, 7.71], [6.729, 10.939, 5.28], [0.006, 12.336, 9.88], [0.068, 1.356, 11.877], [2.08, 2.972, 11.743], [2.209, 4.691, 9.823], [0.171, 12.466, 13.953], [0.071, 1.482, 16.282], [2.222, 3.318, 16.445], [2.21, 4.697, 13.975], [0.157, 6.24, 9.889], [0.048, 7.929, 11.837], [2.231, 9.365, 11.892], [2.209, 10.932, 9.826], [0.006, 6.422, 13.894], [0.082, 7.886, 16.31], [2.216, 9.75, 16.389], [2.191, 10.866, 14.039], [4.473, 12.213, 9.796], [4.428, 1.409, 11.913], [6.885, 2.809, 11.918], [6.715, 4.693, 9.821], [4.29, 12.32, 14.107], [4.391, 1.489, 16.297], [6.703, 3.121, 16.346], [6.722, 4.704, 14.017], [4.299, 6.211, 9.902], [4.414, 7.923, 11.838], [6.698, 9.197, 11.73], [6.733, 10.935, 9.823], [4.458, 6.381, 13.88], [4.386, 7.881, 16.307], [6.712, 9.474, 16.417], [6.732, 10.897, 13.989], [0.092, 0.074, 18.774], [0.063, 1.669, 20.894], [2.152, 3.296, 20.828], [2.215, 4.76, 18.627], [0.11, 0.147, 23.091], [0.053, 1.632, 25.495], [2.224, 3.362, 25.61], [2.218, 4.802, 23.204], [0.094, 6.296, 18.661], [0.048, 8.029, 20.863], [2.23, 9.771, 20.904], [2.208, 11.158, 18.638], [0.018, 6.48, 23.182], [0.053, 8.028, 25.5], [2.218, 9.785, 25.481], [2.21, 11.175, 23.179], [4.367, 12.631, 18.699], [4.436, 1.685, 20.901], [6.814, 3.173, 20.906], [6.715, 4.732, 18.587], [4.35, 12.704, 23.179], [4.412, 1.644, 25.493], [6.707, 3.22, 25.484], [6.719, 4.814, 23.186], [4.368, 6.268, 18.677], [4.413, 8.027, 20.862], [6.698, 9.602, 20.891], [6.719, 11.153, 18.594], [4.45, 6.452, 23.169], [4.414, 8.027, 25.498], [6.713, 9.609, 25.524], [6.716, 11.187, 23.199], [0.098, 0.118, 27.866], [0.067, 1.664, 30.027], [2.153, 3.298, 29.998], [2.214, 4.822, 27.815], [0.111, 0.184, 32.241], [0.035, 1.515, 34.713], [2.232, 3.228, 34.744], [2.22, 4.783, 32.401], [0.1, 6.391, 27.772], [0.057, 7.999, 30.064], [2.231, 9.751, 30.06], [2.208, 11.165, 27.788], [0.015, 6.475, 32.403], [0.045, 7.999, 34.724], [2.221, 9.703, 34.511], [2.212, 11.208, 32.296], [4.364, 12.665, 27.766], [4.43, 1.675, 30.009], [6.812, 3.155, 30.04], [6.715, 4.815, 27.778], [4.346, 12.752, 32.314], [4.43, 1.509, 34.72], [6.699, 3.111, 34.548], [6.718, 4.798, 32.322], [4.361, 6.366, 27.784], [4.405, 7.998, 30.061], [6.698, 9.558, 30.111], [6.719, 11.172, 27.836], [4.454, 6.45, 32.386], [4.425, 8.001, 34.718], [6.716, 9.591, 34.661], [6.712, 11.222, 32.368]]}, "run_times": ["r²SCAN+rVV10 relaxation of a strained layer in VASP, 2 runs (32 atoms): 1,586 to 3,374 s each on 16 vCPUs (AMD EPYC).", "r²SCAN and HSE06 levels of a strained layer in VASP, 2 runs (32 atoms): 2,367 to 2,568 s each on 16 vCPUs (AMD EPYC).", "r²SCAN levels of a strained layer, without and with spin–orbit coupling, in VASP, 2 runs (32 atoms): 1,434 to 1,810 s each on 16 vCPUs (AMD EPYC).", "r²SCAN relaxation of the superlattice in VASP, 2 runs (128 atoms): 2,518 to 4,378 s each on 60 vCPUs (AMD EPYC)."]}